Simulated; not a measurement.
{"material": "amorphous SiO₂/largely crystalline HfO₂ with an oxide layer of 75% Ba and 25% Dy", "family": "dipole layers between amorphous silica and largely crystalline hafnia", "design": {"dopant": "Ba", "codopant": "Dy", "share": 25}, "added_cations_1e14_per_cm2": {"Ba": 5.44, "Dy": 1.81}, "method": "Learned potentials made this structure. NEP89 quenched the two films, and PET-MAD relaxed them, and then, with every mass set to 25 u, melted the middle of the stack at 5000 K, held it at 3200 K for 4.5 ps, cooled it to 1400 K in 9 ps and then to 100 K, and relaxed it. r²SCAN in our DFT code at 500 eV (PAW, Γ point, dipole correction) then relaxed it for up to 12 steps, towards 0.12 eV/Å. Atoms tagged 0 stayed where the potentials put them, and those tagged 2 moved as one body. The undoped stacks' and crystalline oxides' values were calculated beforehand in our DFT code, with the same PAW files. A threshold shift is the vacuum step of a blank, which is the same stack with a layer of HfO₂, less this stack's. The learned potential is poor for open 4f shells, so it melted Y in place of Dy, and only the DFT relaxation tells the two apart. There Dy is trivalent, with its 4f electrons held in the core, so their levels are left out of the gap.", "check_against_measurements": "This method missed its check: for six elements, differences between mean shifts were 0.32 V off, where 0.25 was allowed and predicting no change gives 0.44. That supports a large change's direction, and not its size. The other quantities are unchecked. No measured shift was compared for Ba. Measured with Dy alone, in other stacks: about −0.25 V from a 1 nm cap, of which an unknown share reached the interface (Van Elshocht et al., Journal of Vacuum Science and Technology B 27, 209, 2009).", "limits": "There is no silicon channel, gate metal or fixed charge, and the layer was put at the interface by hand. The potentials have no explicit long-range electrostatics. PET-MAD's energies favour large dipoles more than r²SCAN's do, so it probably exaggerates differences between layers. The slab's free faces can set its gap. The melt's height is fixed by an assumed volume for each oxide, which the added thickness mostly repeats.", "note": "This is one small glass. Its step scatters from glass to glass by 0.6 to 1.2 V, depending on the layer, so only the mean of many is a prediction. A state's shares are as our DFT code divides it among the atoms, and another division would give other shares.", "caution": "Some of these results are doubtful; see the notes after them.", "zero_of_the_shifts": "The blank only adds HfO₂ to HfO₂, which should shift nothing, yet its vacuum step lies 0.26 ± 0.05 V from that of the stack with no layer, for an unknown cause. So the zero of these shifts is unsure by about that much, and those from the blank were mostly more negative than the measured ones.", "threshold_shift_of_all_cells_V": {"mean": -1.202, "standard_error": 0.08, "cells": 128, "mean_from_the_stack_with_no_layer": -0.937}, "r2SCAN": {"vacuum_step_hafnia_less_silica_eV": -1.254, "slab_gap_eV": 3.485, "highest_filled_state_shares": {"Si": 0.04, "O": 0.94, "Hf": 0.0, "Dy": 0.0, "Ba": 0.02}, "lowest_empty_state_shares": {"Si": 0.0, "O": 0.41, "Hf": 0.53, "Dy": 0.0, "Ba": 0.06}, "threshold_shift_V": -0.578, "largest_force_left_eV_per_angstrom": 0.113, "dopants": {"Ba": {"effective_coordination_number": 5.78, "oxygen_bond_angstrom": 2.758, "share_of_its_oxygens_on_Si": 0.66, "share_of_its_oxygens_on_Hf": 0.5}, "Dy": {"effective_coordination_number": 5.48, "oxygen_bond_angstrom": 2.272, "share_of_its_oxygens_on_Si": 0.55, "share_of_its_oxygens_on_Hf": 0.64}}, "Si_O_Si_bridges": 41, "oxygens_on_one_Si": 15, "O_O_bonds": 0}, "structure_from_the_learned_potentials": {"cell_angstrom": [10.5, 10.5, 30.0], "elements": "Si O O O O Si O Si O O O O O O O O Si O O O O Si Si O Si Si Si Si O O O O O O O O O Si O O O Si Si O O O Si O Si Si Si Si O O Si O O O O O O O Si Si O O Si Si O Si O O Hf O O O Hf O O Hf O Hf Hf Hf O O O Hf Hf Hf O O O O O O O O O O O Hf O Hf Hf O O O Hf Hf O Hf O Hf O O O O O Hf Hf O O O O O Hf O O O O Hf Hf O Hf O O O O O O O Hf Hf O O Dy O Ba O O Ba O Ba O O Ba Ba Ba Dy O", "tags": "11111001100110100000000001110111011111111100100110011011011010110000000121211111112121121212121212212222112111111121222221222111221221112222122211111111111111111", "positions_angstrom": [[5.817, 9.712, 14.329], [6.373, 2.562, 14.434], [9.134, 7.72, 12.665], [3.213, 7.406, 10.852], [4.192, 0.206, 10.536], [8.188, 0.898, 6.975], [1.486, 5.811, 5.326], [4.271, 0.777, 12.029], [1.433, 6.38, 12.573], [5.612, 6.841, 7.323], [10.018, 4.666, 8.586], [0.287, 2.247, 12.085], [2.771, 1.114, 12.588], [2.063, 1.444, 7.946], [8.714, 9.122, 10.47], [3.98, 1.221, 5.998], [5.26, 0.381, 6.568], [0.76, 6.857, 7.642], [5.217, 0.581, 8.169], [10.128, 4.132, 6.079], [8.543, 2.496, 7.302], [6.962, 6.324, 8.121], [1.515, 7.2, 6.236], [6.756, 0.891, 6.163], [4.861, 9.972, 9.277], [1.742, 6.956, 11.04], [0.294, 0.926, 11.161], [8.173, 0.284, 17.832], [9.312, 0.175, 6.001], [5.084, 2.198, 12.14], [9.823, 4.249, 13.698], [8.399, 2.203, 12.725], [3.102, 7.544, 6.449], [0.511, 7.994, 10.8], [7.224, 0.112, 14.32], [4.997, 10.174, 12.98], [6.24, 9.339, 9.888], [2.449, 1.751, 14.057], [1.58, 0.242, 10.324], [10.193, 1.399, 9.652], [6.652, 5.692, 9.565], [7.728, 1.666, 14.097], [1.259, 4.335, 6.04], [4.125, 8.691, 8.584], [1.338, 5.687, 10.017], [7.865, 5.227, 7.256], [2.407, 1.551, 6.316], [1.176, 7.861, 14.955], [2.076, 6.843, 14.001], [0.943, 5.465, 8.463], [9.067, 4.085, 7.335], [7.733, 9.153, 9.236], [9.905, 2.549, 18.793], [0.387, 9.993, 7.865], [9.78, 8.71, 11.604], [9.565, 10.388, 17.11], [1.448, 0.438, 5.62], [10.245, 10.212, 12.118], [5.241, 4.732, 13.306], [7.754, 7.709, 8.554], [2.328, 0.473, 15.046], [8.077, 10.421, 8.32], [9.976, 2.654, 13.535], [5.138, 3.152, 13.471], [0.643, 8.482, 5.683], [5.111, 9.277, 6.244], [0.287, 9.986, 6.242], [4.492, 8.036, 7.127], [2.027, 2.975, 5.582], [0.948, 0.635, 8.867], [1.867, 4.512, 7.543], [1.038, 2.472, 14.422], [8.444, 9.675, 23.135], [8.539, 4.826, 19.395], [4.564, 9.668, 24.621], [4.52, 0.246, 18.636], [10.306, 1.154, 20.381], [6.247, 3.99, 18.715], [7.46, 1.731, 17.531], [2.152, 6.23, 19.61], [2.586, 5.603, 14.898], [5.161, 7.624, 20.614], [0.61, 0.914, 24.232], [2.856, 9.053, 15.532], [7.329, 0.926, 22.852], [0.56, 6.088, 20.825], [6.002, 5.331, 16.436], [5.861, 0.921, 24.246], [5.196, 9.03, 17.732], [3.201, 6.159, 23.141], [3.329, 9.883, 21.027], [1.755, 9.661, 24.66], [3.617, 4.57, 19.147], [4.564, 6.163, 24.623], [1.085, 4.64, 18.859], [1.756, 6.158, 24.66], [6.193, 2.313, 20.513], [7.009, 6.175, 24.674], [1.759, 2.66, 24.659], [1.527, 0.996, 19.088], [4.614, 4.419, 22.658], [0.612, 7.912, 24.237], [4.61, 0.916, 22.66], [0.611, 4.411, 24.236], [2.253, 2.971, 19.233], [8.693, 6.48, 17.11], [4.567, 2.671, 24.615], [6.143, 5.897, 20.714], [7.827, 2.774, 19.268], [2.148, 9.518, 19.362], [4.115, 7.814, 16.519], [4.99, 0.622, 20.591], [2.285, 2.718, 17.236], [10.199, 4.318, 20.444], [9.857, 0.926, 22.648], [0.982, 2.801, 20.888], [9.861, 7.92, 22.653], [4.614, 7.911, 22.663], [9.814, 9.675, 24.606], [5.86, 4.421, 24.248], [8.447, 6.175, 23.141], [1.239, 7.764, 18.806], [7.332, 7.923, 22.855], [7.01, 2.672, 24.668], [7.006, 9.672, 24.665], [8.473, 0.44, 19.474], [5.087, 4.169, 20.477], [6.065, 9.453, 20.697], [2.083, 0.911, 22.844], [9.815, 6.169, 24.614], [8.824, 2.682, 21.078], [8.445, 2.676, 23.137], [3.2, 9.662, 23.142], [2.141, 9.727, 17.265], [7.082, 5.804, 17.995], [3.648, 2.533, 20.788], [9.858, 4.423, 22.652], [2.087, 7.91, 22.851], [7.331, 4.428, 22.857], [2.083, 4.411, 22.846], [0.414, 9.734, 20.453], [9.817, 2.671, 24.608], [5.862, 7.918, 24.25], [3.199, 2.663, 23.138], [7.118, 9.622, 17.426], [6.203, 8.144, 14.306], [0.929, 1.066, 16.837], [9.169, 1.882, 14.908], [9.266, 5.184, 11.47], [4.886, 10.068, 15.641], [3.772, 2.706, 14.352], [4.988, 2.574, 16.838], [6.24, 7.506, 18.668], [8.888, 8.35, 15.248], [3.79, 8.072, 19.175], [3.501, 6.286, 21.093], [0.417, 4.748, 16.162], [9.344, 7.949, 19.6], [5.482, 7.0, 11.415], [4.832, 6.304, 14.98], [3.404, 7.812, 13.844]]}, "structure_after_r2SCAN": {"cell_angstrom": [10.5, 10.5, 30.0], "elements": "Si O O O O Si O Si O O O O O O O O Si O O O O Si Si O Si Si Si Si O O O O O O O O O Si O O O Si Si O O O Si O Si Si Si Si O O Si O O O O O O O Si Si O O Si Si O Si O O Hf O O O Hf O O Hf O Hf Hf Hf O O O Hf Hf Hf O O O O O O O O O O O Hf O Hf Hf O O O Hf Hf O Hf O Hf O O O O O Hf Hf O O O O O Hf O O O O Hf Hf O Hf O O O O O O O Hf Hf O O Dy O Ba O O Ba O Ba O O Ba Ba Ba Dy O", "tags": "11111001100110100000000001110111011111111100100110011011011010110000000121211111112121121212121212212222112111111121222221222111221221112222122211111111111111111", "positions_angstrom": [[6.0, 9.49, 14.263], [6.564, 2.325, 14.44], [9.207, 7.599, 12.601], [3.261, 7.384, 10.792], [4.198, 0.162, 10.543], [8.188, 0.898, 6.975], [1.486, 5.811, 5.326], [4.407, 0.641, 12.046], [1.521, 6.255, 12.502], [5.612, 6.841, 7.323], [10.018, 4.666, 8.586], [0.459, 2.138, 12.118], [2.923, 0.992, 12.614], [2.063, 1.444, 7.946], [8.745, 9.096, 10.462], [3.98, 1.221, 5.998], [5.26, 0.381, 6.568], [0.76, 6.857, 7.642], [5.217, 0.581, 8.169], [10.128, 4.132, 6.079], [8.543, 2.496, 7.302], [6.962, 6.324, 8.121], [1.515, 7.2, 6.236], [6.756, 0.891, 6.163], [4.861, 9.972, 9.277], [1.803, 6.907, 10.998], [0.356, 0.844, 11.168], [8.345, -0.172, 17.735], [9.312, 0.175, 6.001], [5.277, 2.02, 12.148], [9.978, 4.092, 13.755], [8.579, 2.046, 12.74], [3.102, 7.544, 6.449], [0.564, 7.937, 10.762], [7.417, -0.122, 14.255], [5.154, 9.985, 12.929], [6.251, 9.342, 9.88], [2.63, 1.598, 14.091], [1.613, 0.188, 10.292], [10.213, 1.384, 9.692], [6.656, 5.678, 9.553], [7.924, 1.44, 14.09], [1.259, 4.335, 6.04], [4.125, 8.691, 8.584], [1.379, 5.64, 9.996], [7.865, 5.227, 7.256], [2.407, 1.551, 6.316], [1.351, 7.646, 14.882], [2.235, 6.642, 13.914], [0.943, 5.465, 8.463], [9.067, 4.085, 7.335], [7.743, 9.151, 9.24], [10.054, 2.076, 18.683], [0.387, 9.993, 7.865], [9.826, 8.632, 11.562], [9.724, 9.952, 16.992], [1.448, 0.438, 5.62], [10.307, 10.119, 12.107], [5.486, 4.525, 13.271], [7.754, 7.709, 8.554], [2.528, 0.276, 15.028], [8.077, 10.421, 8.32], [10.14, 2.499, 13.565], [5.349, 2.957, 13.481], [0.643, 8.482, 5.683], [5.111, 9.277, 6.244], [0.287, 9.986, 6.242], [4.492, 8.036, 7.127], [2.027, 2.975, 5.582], [0.948, 0.635, 8.867], [1.867, 4.512, 7.543], [1.21, 2.298, 14.45], [8.57, 9.185, 23.033], [8.701, 4.367, 19.306], [4.69, 9.178, 24.52], [4.672, -0.17, 18.549], [10.453, 0.676, 20.289], [6.408, 3.548, 18.617], [7.617, 1.268, 17.445], [2.284, 5.765, 19.528], [2.767, 5.38, 14.765], [5.289, 7.16, 20.522], [0.736, 0.423, 24.13], [3.045, 8.829, 15.437], [7.455, 0.436, 22.75], [0.702, 5.633, 20.74], [6.114, 5.016, 16.364], [5.987, 0.431, 24.144], [5.385, 8.617, 17.692], [3.328, 5.669, 23.039], [3.458, 9.413, 20.916], [1.881, 9.171, 24.558], [3.779, 4.112, 19.069], [4.69, 5.672, 24.521], [1.234, 4.17, 18.796], [1.882, 5.668, 24.558], [6.343, 1.847, 20.41], [7.135, 5.684, 24.572], [1.885, 2.17, 24.557], [1.666, 0.551, 18.997], [4.74, 3.928, 22.556], [0.738, 7.421, 24.135], [4.736, 0.426, 22.558], [0.737, 3.921, 24.134], [2.412, 2.509, 19.17], [8.854, 6.08, 17.068], [4.693, 2.18, 24.513], [6.285, 5.431, 20.644], [7.977, 2.33, 19.166], [2.287, 9.062, 19.227], [4.296, 7.554, 16.399], [5.131, 0.163, 20.512], [2.469, 2.317, 17.185], [10.346, 3.85, 20.365], [9.983, 0.435, 22.546], [1.118, 2.328, 20.8], [9.987, 7.43, 22.551], [4.74, 7.42, 22.561], [9.94, 9.184, 24.504], [5.987, 3.931, 24.146], [8.573, 5.684, 23.039], [1.4, 7.284, 18.664], [7.458, 7.432, 22.754], [7.136, 2.182, 24.566], [7.133, 9.182, 24.563], [8.643, -0.055, 19.372], [5.242, 3.704, 20.39], [6.197, 8.996, 20.606], [2.209, 0.421, 22.742], [9.941, 5.679, 24.512], [8.967, 2.2, 20.969], [8.571, 2.185, 23.035], [3.326, 9.172, 23.041], [2.236, 9.367, 17.152], [7.232, 5.377, 17.916], [3.801, 2.062, 20.705], [9.985, 3.933, 22.55], [2.214, 7.42, 22.749], [7.458, 3.938, 22.755], [2.21, 3.92, 22.744], [0.57, 9.258, 20.336], [9.943, 2.181, 24.506], [5.989, 7.428, 24.148], [3.326, 2.172, 23.036], [7.308, 9.156, 17.318], [6.357, 7.915, 14.214], [1.026, 0.729, 16.766], [9.358, 1.661, 14.914], [9.401, 5.052, 11.517], [5.077, 9.829, 15.578], [3.969, 2.542, 14.364], [5.124, 2.122, 16.794], [6.41, 7.07, 18.615], [9.031, 7.982, 15.204], [3.954, 7.645, 19.059], [3.644, 5.826, 20.993], [0.643, 4.512, 16.14], [9.502, 7.478, 19.491], [5.533, 6.96, 11.414], [5.0, 6.043, 14.889], [3.572, 7.591, 13.741]]}, "notes_on_the_results": {"known_limit": "Where our DFT code holds a lanthanide's 4f shell in the core, it uses pslibrary's PAW files with an added f projector. That projector was set by agreement with VASP, so a repeat in VASP isn't wholly independent. "}, "run_times": ["melt and quench of 2 cells with the learned potential PET-MAD, 64 runs (161 atoms): 2,192 to 5,043 s each on 4 vCPUs (AMD EPYC, Intel Xeon).", "r²SCAN relaxation in our DFT code, 128 runs (161 atoms): 113 to 1,314 s each on 16 vCPUs (AMD EPYC, Intel Xeon).", "HSE06 single point in our DFT code, 4 runs (161 atoms): 537 to 1,134 s each on 16 vCPUs (AMD EPYC, Intel Xeon)."]}